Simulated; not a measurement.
{"formula": "Pd6As", "space_group": "P4/mmm", "property": "orbital make-up of the electronic states", "method": {"name": "r²SCAN, with Löwdin's projections of the states", "program": "our DFT code", "known_error": "In our tests on 61 crystals, our DFT code and VASP agreed within 0.05 eV on a centre and 1 point on a share nine times in ten, but another choice of orbitals often changes a share by 10 to 60% of itself, and typically moves a centre by 0.1 eV, or by 0.3 for an early metal's d and 0.7 for a metal's p."}, "notes": ["Our DFT code projects the states on free atoms' orbitals, made orthogonal by Löwdin's method, and our own script averages over energy, so counts and shares are approximate.", "A shell's centre is the mean energy of the middle 80% of its filled states, over all its element's atoms, and its marks are the means around their 10% and 90% points. Its count includes its share of the bonds, so a formally empty shell has one too.", "Energies are from the Fermi level, and states are counted down to −12 eV, or −17 for As 4s and As 4p. A shell may have gaps between its marks, so its centre is a mean and needn't be a level. Weight in a distant band can pull a mark far out, and the centre too.", "Densities of states are of both spins, and are converged to about 5%, except beside narrow peaks and in dips. Those at the Fermi level are averaged over about 0.1 eV, so beside a steep edge they take in its tail.", "The rest of the states lies in shells that aren't named, such as most elements' outer s, or in no orbital, as between the atoms. Most metals' empty p shells aren't projected on, so their neighbours' counts and shares take in part of that weight."], "caution": "The crystal's structure or ground state is in some doubt; see the notes after the results.", "values": {"filled_shells": {"Pd 4d": {"electrons_per_atom": 9.3, "centre_eV": -2.67, "lower_mark_eV": -4.7, "upper_mark_eV": -0.7}, "As 4s": {"electrons_per_atom": 1.6, "centre_eV": -12.43, "lower_mark_eV": -13.1, "upper_mark_eV": -5.1}, "As 4p": {"electrons_per_atom": 3.3, "centre_eV": -5.31, "lower_mark_eV": -6.5, "upper_mark_eV": -1.8}}, "states_at_the_fermi_level_per_eV_per_atom": 0.57, "mean_states_per_eV_per_atom_in_ranges_from_the_fermi_level": {"−1.5 to 0 eV": 1.34, "−0.3 to 0 eV": 0.58, "0 to 0.3 eV": 0.5, "0 to 1.5 eV": 0.38}, "shares_at_the_fermi_level_percent": {"Pd 4d": 74, "As 4p": 10, "As 4s": 3, "the rest": 14}, "states_at_the_fermi_level_per_eV_per_atom_of_its_element": {"Pd 4d": 0.49, "As 4s": 0.1, "As 4p": 0.39}}, "structure": {"cell": {"a": 3.958, "c": 6.98}, "sites": [["Pd", "1a", 0, 0, 0], ["Pd", "1c", 0.5, 0.5, 0], ["Pd", "4i", 0, 0.5, 0.2871], ["As", "1b", 0, 0, 0.5]], "relaxed_in": "r²SCAN", "starting_structure": "a calculated one from the Alexandria database"}, "ground_state": {"method": "r²SCAN", "program": "our DFT code", "energy_above_hull_meV_per_atom": 9, "magnetic_order": "none"}, "notes_on_the_results": {"notes": ["Within 1.5 eV of the Fermi level the density of states, per eV and atom and averaged over about 0.1 eV, is highest (2.25) at −0.55 eV. It stays above half of that from −0.97 to −0.38 eV. Within 1.5 eV of the Fermi level it is lowest (0.24) at +1.40 eV.", "The remaining notes are on the crystal's structure and ground state.", "Learned potentials relaxed some other structures of this formula and put them higher, and DFT didn't calculate them, so one may still be lower."]}, "run_times": {"this_property": ["Our DFT code, r²SCAN single point with density of states (7 atoms, 405 k-points, 2,890-point k-mesh for the density of states): 39 s on 4 vCPUs (AMD EPYC)."]}}